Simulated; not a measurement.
{"formula": "Na2SeI6", "space_group": "R-3", "property": "band gap", "method": {"name": "HSE06, without phonons or spin–orbit coupling, but for the values that name the coupling", "program": "dft", "known_error": "In our tests on 150 semiconductors to which it gave 1 to 4 eV, HSE06 missed the measured gap by 0.3 eV on average, and was up to about 1 eV too narrow in ionic ones."}, "notes": ["HSE06's band edges were sought on its k-mesh, at points where the ground state's bands lie at or near their edges, and where its own levels pointed to a narrower gap. So a place that symmetry doesn't fix is usually taken from those bands, and is only rough.", "The change that spin–orbit coupling makes to the gap is from HSE06 made self-consistent with it.", "In our tests on 16 gaps under 4 eV, HSE06 with the coupling was 0.2 eV narrower than measured on average, and it can be 1 eV narrower in an ionic crystal.", "Coordinates of k are in the reciprocal axes of the conventional cell."], "values": {"band_gap_eV": 2.32, "gap_type": "indirect", "valence_top_at": "near k = (0, 0, 0.6)", "conduction_bottom_at": "zone-boundary point k = (0.5, 0, 0.5)", "least_direct_gap_eV": 2.4, "least_direct_gap_at": "near k = (0.22, 0.12, 0.33)", "band_gap_with_spin_orbit_eV": 2.03, "least_direct_gap_with_spin_orbit_eV": 2.1}, "structure": {"cell": {"a": 7.593, "c": 19.525}, "sites": [["Na", "6c", 0, 0, 0.3184], ["Se", "3a", 0, 0, 0], ["I", "18f", 0.0316, 0.3157, 0.0861]], "relaxed_in": "r²SCAN+rVV10", "starting_structure": "a calculated one, made by putting other elements into a structure from the Materials Project or the Crystallography Open Database and relaxing it with the learned potential PET-OMat"}, "ground_state": {"method": "r²SCAN+rVV10", "program": "dft", "energy_above_hull_meV_per_atom": 40, "band_gap_eV": 1.86, "band_gap_with_spin_orbit_eV": 1.57, "magnetic_order": "none"}, "run_times": {"this_property": ["HSE06 single point with band energies, 2 runs (9 atoms): 25 s (3×3×3 k-mesh, bands at 6 k-points) and 31 s (16 k-points, bands at 4 k-points) on 16 vCPUs (Intel Xeon).", "HSE06+SOC single point with band energies (9 atoms, 16 k-points, bands at 4 k-points): 83 s on 16 vCPUs (AMD EPYC).", "Together these used 37 vCPU-minutes."]}}